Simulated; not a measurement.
{"formula": "SrGe2", "space_group": "P6_3mc", "property": "electric field gradients and quadrupole couplings", "method": {"name": "r²SCAN", "program": "dft", "known_error": "In our tests on 74 crystals, 83 quadrupole couplings of various elements lay typically 10% from the measured ones, and within 25% four times in five, though small ones can be far off."}, "notes": ["The gradients are for atoms at rest. Vzz is the tensor's principal value of largest size. A coupling is the size of eQVzz/h, for the isotope's tabulated quadrupole moment Q (Stone, IAEA, INDC(NDS)-0833, 2021). A site's number counts its element's sites in the structure's order."], "caution": "Some of these results are doubtful; see the notes after them.", "structure": {"cell": {"a": 4.102, "c": 10.713}, "sites": [["Sr", "2b", "1/3", "2/3", 0], ["Ge", "2a", 0, 0, 0.2139], ["Ge", "2b", "1/3", "2/3", 0.3099]], "relaxed_in": "r²SCAN", "starting_structure": "a calculated one from the Alexandria database"}, "values": {"sites": {"Sr": {"Vzz_1e21_V_per_m2": -0.72, "asymmetry": 0.0, "isotope": "87Sr", "quadrupole_coupling_size_MHz": 5.3, "highest_NQR_line_MHz": 0.884}, "Ge1": {"Vzz_1e21_V_per_m2": -6.76, "asymmetry": 0.0, "Vzz_axis": "along c", "isotope": "73Ge", "quadrupole_coupling_size_MHz": 32.0, "highest_NQR_line_MHz": 5.34}, "Ge2": {"Vzz_1e21_V_per_m2": -9.54, "asymmetry": 0.0, "Vzz_axis": "along c", "isotope": "73Ge", "quadrupole_coupling_size_MHz": 45.2, "highest_NQR_line_MHz": 7.54}}}, "ground_state": {"method": "r²SCAN", "program": "dft", "energy_above_hull_meV_per_atom": 11, "magnetic_order": "none"}, "notes_on_the_results": {"notes": ["By Löwdin's projections, Ge1's p orbital along the axis of Vzz holds 1.06 electrons, and the two across it 0.84 each on average; Ge2's p orbital along the axis of Vzz holds 1.11 electrons, and the two across it 0.88 each on average. These counts move charge from anions to cations, so they compare only between sites with like neighbours, and to about 0.03 electron. In our tests such counts followed large changes of a gradient, but not always those of about 10%.", "At Sr, a coarser mesh of k-points may change the gradient by up to a quarter, or by 0.04 × 10²¹ V/m² where it is small.", "The remaining notes are on the crystal's structure and ground state.", "The crystal lies 11 meV per atom above another structure of this formula, a measured one (COD 7221212) in space group P-3m1."]}, "run_times": {"this_property": ["r²SCAN single point with electric field gradients (6 atoms, 3,200 k-points): 16 s on 16 vCPUs (Intel Xeon).", "r²SCAN single point with electric field gradients (6 atoms, 1,536 k-points): 31 s on 4 vCPUs (Intel Xeon).", "r²SCAN single point (6 atoms, 720 k-points): 29 s on 4 vCPUs (Intel Xeon).", "Together these used 8.3 vCPU-minutes."]}}